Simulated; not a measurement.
{"formula": "Fr2CrI4", "space_group": "I4/mmm", "property": "band gap", "method": {"name": "HSE06, without phonons or spin–orbit coupling", "program": "dft", "known_error": "In our tests HSE06 and r²SCAN disagreed on which magnets are half-metals, as on Co₂MnSi and Co₂FeSi, and we have no test of one spin's gap against measurement."}, "notes": ["HSE06 exaggerates a metal's splitting of the spins, and can make a half-metal of one that really has no such gap, or no moments.", "The calculation keeps the crystal's symmetry, so it could miss a gap that needs orbitals or charges to order, or atoms to pair.", "The remaining notes are on the crystal's structure and ground state.", "Nearly all the compounds of Fr from which the hull is built are copies of like elements' compounds, so a missing competing phase is likelier than usual.", "r²SCAN+U+rVV10 can choose the wrong magnetic order, or give one to a crystal that really has none."], "caution": "The crystal's structure or ground state is in some doubt; see the notes after the results.", "values": {"band_gap_eV": 0.0, "gap_of_one_spin_eV": 4.43, "sizes_of_the_largest_moments_within_atomic_spheres_μB": {"Cr": 3.78}}, "structure": {"cell": {"a": 5.805, "c": 18.706}, "sites": [["Fr", "4e", 0, 0, 0.3588], ["Cr", "2a", 0, 0, 0], ["I", "4c", 0, 0.5, 0], ["I", "4e", 0, 0, 0.1512]], "relaxed_in": "r²SCAN+U+rVV10 (U = 1 eV on Cr)", "starting_structure": "a guess, made by putting other elements into another crystal's structure, with its cell estimated from like compounds, by learned potentials and a fit to DFT's volumes"}, "ground_state": {"method": "r²SCAN+U+rVV10", "program": "dft", "energy_above_hull_meV_per_atom": 21, "band_gap_eV": 0.0, "band_gap_with_spin_orbit_eV": 0.0, "magnetic_order": "ferromagnetic", "kind_of_order_is_decided_in_this_method": false}, "notes_on_the_results": {"notes": ["It is a half-metal in HSE06: the minority spin has a gap of 4.43 eV, with the Fermi level about 2.0 eV above the gap's lower edge.", "In r²SCAN+U+rVV10 it is a half-metal too.", "The remaining notes are on the crystal's structure and ground state.", "The magnetic order is undecided, since the lowest states are too close to rank with confidence.", "The Cr ions lie on a symmetry axis and, by a rough count from the net moment, may have their d level partly filled, and no run started from a Jahn–Teller distortion that alternates from ion to ion. So r²SCAN+U+rVV10 could have missed a gap that needs such a distortion, or an order of the orbitals or charges.", "The crystal comes out as a metal with its U, which suits insulators: a U favours moments, and an order of charges or orbitals that would open a gap can be missed."]}, "run_times": {"this_property": ["HSE06 single point with band energies, 2 runs (7 atoms, 32 k-points, bands at 4 k-points, spin-polarised): 21 to 36 s each on 32 vCPUs.", "PBEsol+U single point, 6 runs (7 atoms, 9 k-points, spin-polarised): 6 to 65 s each on 4 vCPUs (Intel Xeon), summing to 1.9 min.", "PBEsol+U search for the lowest filling of the orbitals (7 atoms, 9 k-points, spin-polarised, light settings): 49 s on 4 vCPUs (Intel Xeon).", "Together these used 41 vCPU-minutes."]}}